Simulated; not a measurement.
{"series": "Core levels after adsorption of AlCl3 on amorphous Al₂O₃", "what_changes": "how the surface is ended", "about": "These values are gathered from the members' own records, and the series may have further members that aren't given here. A pair of members is compared in the methods that have both. The methods disagree on it if two put it in opposite orders, each by more than any stated margin, and it's otherwise too close to tell if one is within that margin. Signs are counted likewise. A percentage is null where the mean size is within the margin. Agreement between methods doesn't show that they're right.", "quantities": [{"quantity": "Al 2p3/2 binding energy from the clean face's vacuum level, in eV", "methods_and_checks": ["Plane-wave PAW DFT in VASP 6.6.1, as the difference of total energies with and without a core hole, corrected on a surface for the hole's periodic images. Each functional takes the same structure, which r²SCAN+rVV10 in our DFT code relaxed, mostly from a learned potential's proposal. Each element's binding energies are tied to one measured line, so the functionals' agreement on their size shows little, and it's their changes between members that test them. The runs have a frozen core, and on our test molecules r²SCAN's 2p shifts of Al, Si, P and S were on average 6 to 7% larger than all-electron PySCF's, by up to 0.6 eV, and some metals' were off by as large a share or more. A small shift whose initial- and final-state parts nearly cancel can be off by a larger one. A member with unlike atoms of an element gives the sort that its note names. Unless the quantity names an element, that atom can be of another element from one member to the next, as the one that binds comes first. Outside metals each face has its own zero, its vacuum level, so a change of binding energy between faces includes that of their potentials, and spectra wouldn't show it as it stands. Members can differ in their site and coverage, and their own records have the known errors."], "members": [{"member": "bare amorphous Al₂O₃", "note": "2p3/2 of Al in AlCl3, bonded to 3 Cl, and to 2 O of the surface; its own record has a doubt; its sort is unchecked against measurements", "r²SCAN": 81.17, "HSE06": 81.15, "PBEsol": 80.86}, {"member": "amorphous Al₂O₃ with 7.2 F per nm²", "note": "2p3/2 of Al in AlCl3, bonded to 3 Cl, and to F of the surface; its own record has a doubt; its sort is unchecked against measurements", "r²SCAN": 81.73, "HSE06": 81.72, "PBEsol": 81.43}, {"member": "amorphous Al₂O₃ with 7.2 OH per nm²", "note": "2p3/2 of Al in AlCl3, bonded to 3 Cl, and to O of the surface; its sort is unchecked against measurements", "r²SCAN": 80.04, "HSE06": 79.99, "PBEsol": 79.75}], "agreement": {"margin": 0.1, "all methods": {"on_each_member's_sign": {"agree": 3, "disagree": 0}, "on_each_pair's_order": {"agree": 3, "disagree": 0}}, "HSE06 against r²SCAN": {"on_each_member's_sign": {"agree": 3, "disagree": 0}, "on_each_pair's_order": {"agree": 3, "disagree": 0}, "mean_difference": -0.0267, "mean_absolute_difference_as_percent_of_the_mean_size": 0.0, "mean_absolute_difference_in_changes_between_members_as_percent_of_their_mean_size": 2.4}, "PBEsol against r²SCAN": {"on_each_member's_sign": {"agree": 3, "disagree": 0}, "on_each_pair's_order": {"agree": 3, "disagree": 0}, "mean_difference": -0.3, "mean_absolute_difference_as_percent_of_the_mean_size": 0.4, "mean_absolute_difference_in_changes_between_members_as_percent_of_their_mean_size": 1.2}}}, {"quantity": "shift from free AlCl3's Al bonded to 3 Cl, in eV", "methods_and_checks": ["Plane-wave PAW DFT in VASP 6.6.1, as the difference of total energies with and without a core hole, corrected on a surface for the hole's periodic images. Each functional takes the same structure, which r²SCAN+rVV10 in our DFT code relaxed, mostly from a learned potential's proposal. Each element's binding energies are tied to one measured line, so the functionals' agreement on their size shows little, and it's their changes between members that test them. The runs have a frozen core, and on our test molecules r²SCAN's 2p shifts of Al, Si, P and S were on average 6 to 7% larger than all-electron PySCF's, by up to 0.6 eV, and some metals' were off by as large a share or more. A small shift whose initial- and final-state parts nearly cancel can be off by a larger one. A member with unlike atoms of an element gives the sort that its note names. Unless the quantity names an element, that atom can be of another element from one member to the next, as the one that binds comes first. Outside metals each face has its own zero, its vacuum level, so a change of binding energy between faces includes that of their potentials, and spectra wouldn't show it as it stands. Members can differ in their site and coverage, and their own records have the known errors."], "members": [{"member": "bare amorphous Al₂O₃", "note": "2p3/2 of Al in AlCl3, bonded to 3 Cl, and to 2 O of the surface; counted from free AlCl3's Al bonded to 3 Cl; its own record has a doubt; its sort is unchecked against measurements", "r²SCAN": -1.47, "HSE06": -1.49, "PBEsol": -1.55}, {"member": "amorphous Al₂O₃ with 7.2 F per nm²", "note": "2p3/2 of Al in AlCl3, bonded to 3 Cl, and to F of the surface; counted from free AlCl3's Al bonded to 3 Cl; its own record has a doubt; its sort is unchecked against measurements", "r²SCAN": -0.91, "HSE06": -0.92, "PBEsol": -0.98}, {"member": "amorphous Al₂O₃ with 7.2 OH per nm²", "note": "2p3/2 of Al in AlCl3, bonded to 3 Cl, and to O of the surface; counted from free AlCl3's Al bonded to 3 Cl; its sort is unchecked against measurements", "r²SCAN": -2.6, "HSE06": -2.64, "PBEsol": -2.66}], "agreement": {"margin": 0.1, "all methods": {"on_each_member's_sign": {"agree": 3, "disagree": 0}, "on_each_pair's_order": {"agree": 3, "disagree": 0}}, "HSE06 against r²SCAN": {"on_each_member's_sign": {"agree": 3, "disagree": 0}, "on_each_pair's_order": {"agree": 3, "disagree": 0}, "mean_difference": -0.0233, "mean_absolute_difference_as_percent_of_the_mean_size": 1.4, "mean_absolute_difference_in_changes_between_members_as_percent_of_their_mean_size": 1.8}, "PBEsol against r²SCAN": {"on_each_member's_sign": {"agree": 3, "disagree": 0}, "on_each_pair's_order": {"agree": 3, "disagree": 0}, "mean_difference": -0.07, "mean_absolute_difference_as_percent_of_the_mean_size": 4.2, "mean_absolute_difference_in_changes_between_members_as_percent_of_their_mean_size": 1.2}}}, {"quantity": "Cl 2p3/2 binding energy from the clean face's vacuum level, in eV", "methods_and_checks": ["Plane-wave PAW DFT in VASP 6.6.1, as the difference of total energies with and without a core hole, corrected on a surface for the hole's periodic images. Each functional takes the same structure, which r²SCAN+rVV10 in our DFT code relaxed, mostly from a learned potential's proposal. Each element's binding energies are tied to one measured line, so the functionals' agreement on their size shows little, and it's their changes between members that test them. The runs have a frozen core, and on our test molecules r²SCAN's 2p shifts of Al, Si, P and S were on average 6 to 7% larger than all-electron PySCF's, by up to 0.6 eV, and some metals' were off by as large a share or more. A small shift whose initial- and final-state parts nearly cancel can be off by a larger one. A member with unlike atoms of an element gives the sort that its note names. Unless the quantity names an element, that atom can be of another element from one member to the next, as the one that binds comes first. Outside metals each face has its own zero, its vacuum level, so a change of binding energy between faces includes that of their potentials, and spectra wouldn't show it as it stands. Members can differ in their site and coverage, and their own records have the known errors."], "members": [{"member": "bare amorphous Al₂O₃", "note": "2p3/2 of Cl in AlCl3, bonded to Al, and to Al of the surface; the mean of 1 at 205.50 and 1 at 205.97 in r²SCAN; its own record has a doubt; its sort is unchecked against measurements", "r²SCAN": 205.74, "HSE06": 205.74, "PBEsol": 205.69}, {"member": "amorphous Al₂O₃ with 7.2 F per nm²", "note": "2p3/2 of Cl in AlCl3, bonded to Al, and to Al of the surface; its own record has a doubt; its sort is unchecked against measurements", "r²SCAN": 206.15, "HSE06": 206.16, "PBEsol": 206.09}, {"member": "amorphous Al₂O₃ with 7.2 OH per nm²", "note": "2p3/2 of Cl in AlCl3, bonded to Al; its sort is unchecked against measurements", "r²SCAN": 204.25, "HSE06": 204.23, "PBEsol": 204.22}], "agreement": {"margin": 0.1, "all methods": {"on_each_member's_sign": {"agree": 3, "disagree": 0}, "on_each_pair's_order": {"agree": 3, "disagree": 0}}, "HSE06 against r²SCAN": {"on_each_member's_sign": {"agree": 3, "disagree": 0}, "on_each_pair's_order": {"agree": 3, "disagree": 0}, "mean_difference": -0.00333, "mean_absolute_difference_as_percent_of_the_mean_size": 0.0, "mean_absolute_difference_in_changes_between_members_as_percent_of_their_mean_size": 1.6}, "PBEsol against r²SCAN": {"on_each_member's_sign": {"agree": 3, "disagree": 0}, "on_each_pair's_order": {"agree": 3, "disagree": 0}, "mean_difference": -0.0467, "mean_absolute_difference_as_percent_of_the_mean_size": 0.0, "mean_absolute_difference_in_changes_between_members_as_percent_of_their_mean_size": 1.6}}}, {"quantity": "shift from free AlCl3's Cl bonded to Al, in eV", "methods_and_checks": ["Plane-wave PAW DFT in VASP 6.6.1, as the difference of total energies with and without a core hole, corrected on a surface for the hole's periodic images. Each functional takes the same structure, which r²SCAN+rVV10 in our DFT code relaxed, mostly from a learned potential's proposal. Each element's binding energies are tied to one measured line, so the functionals' agreement on their size shows little, and it's their changes between members that test them. The runs have a frozen core, and on our test molecules r²SCAN's 2p shifts of Al, Si, P and S were on average 6 to 7% larger than all-electron PySCF's, by up to 0.6 eV, and some metals' were off by as large a share or more. A small shift whose initial- and final-state parts nearly cancel can be off by a larger one. A member with unlike atoms of an element gives the sort that its note names. Unless the quantity names an element, that atom can be of another element from one member to the next, as the one that binds comes first. Outside metals each face has its own zero, its vacuum level, so a change of binding energy between faces includes that of their potentials, and spectra wouldn't show it as it stands. Members can differ in their site and coverage, and their own records have the known errors."], "members": [{"member": "bare amorphous Al₂O₃", "note": "2p3/2 of Cl in AlCl3, bonded to Al, and to Al of the surface; the mean of 1 at -0.93 and 1 at -0.46 in r²SCAN; counted from free AlCl3's Cl bonded to Al; its own record has a doubt; its sort is unchecked against measurements", "r²SCAN": -0.69, "HSE06": -0.69, "PBEsol": -0.75}, {"member": "amorphous Al₂O₃ with 7.2 F per nm²", "note": "2p3/2 of Cl in AlCl3, bonded to Al, and to Al of the surface; counted from free AlCl3's Cl bonded to Al; its own record has a doubt; its sort is unchecked against measurements", "r²SCAN": -0.28, "HSE06": -0.27, "PBEsol": -0.35}, {"member": "amorphous Al₂O₃ with 7.2 OH per nm²", "note": "2p3/2 of Cl in AlCl3, bonded to Al; counted from free AlCl3's Cl bonded to Al; its sort is unchecked against measurements", "r²SCAN": -2.18, "HSE06": -2.2, "PBEsol": -2.22}], "agreement": {"margin": 0.1, "all methods": {"on_each_member's_sign": {"agree": 3, "disagree": 0}, "on_each_pair's_order": {"agree": 3, "disagree": 0}}, "HSE06 against r²SCAN": {"on_each_member's_sign": {"agree": 3, "disagree": 0}, "on_each_pair's_order": {"agree": 3, "disagree": 0}, "mean_difference": -0.00333, "mean_absolute_difference_as_percent_of_the_mean_size": 1.0, "mean_absolute_difference_in_changes_between_members_as_percent_of_their_mean_size": 1.6}, "PBEsol against r²SCAN": {"on_each_member's_sign": {"agree": 3, "disagree": 0}, "on_each_pair's_order": {"agree": 3, "disagree": 0}, "mean_difference": -0.0567, "mean_absolute_difference_as_percent_of_the_mean_size": 5.4, "mean_absolute_difference_in_changes_between_members_as_percent_of_their_mean_size": 1.6}}}, {"quantity": "shift from the substrate's own line, of a surface atom that the species has changed, in eV", "methods_and_checks": ["Plane-wave PAW DFT in VASP 6.6.1, as the difference of total energies with and without a core hole, corrected on a surface for the hole's periodic images. Each functional takes the same structure, which r²SCAN+rVV10 in our DFT code relaxed, mostly from a learned potential's proposal. Each element's binding energies are tied to one measured line, so the functionals' agreement on their size shows little, and it's their changes between members that test them. The runs have a frozen core, and on our test molecules r²SCAN's 2p shifts of Al, Si, P and S were on average 6 to 7% larger than all-electron PySCF's, by up to 0.6 eV, and some metals' were off by as large a share or more. A small shift whose initial- and final-state parts nearly cancel can be off by a larger one. A member with unlike atoms of an element gives the sort that its note names. Unless the quantity names an element, that atom can be of another element from one member to the next, as the one that binds comes first. Outside metals each face has its own zero, its vacuum level, so a change of binding energy between faces includes that of their potentials, and spectra wouldn't show it as it stands. Members can differ in their site and coverage, and their own records have the known errors."], "members": [{"member": "bare amorphous Al₂O₃", "note": "1s of surface O bonded to 2 Al, and to Al of the species; the mean of 1 at 0.35 and 1 at 0.56 in r²SCAN; its own record has a doubt; its sort is unchecked against measurements", "r²SCAN": 0.45, "HSE06": 0.48, "PBEsol": 0.47}, {"member": "amorphous Al₂O₃ with 7.2 F per nm²", "note": "2p3/2 of surface Al bonded to F and 4 O, and to Cl of the species; its own record has a doubt; its sort is unchecked against measurements", "r²SCAN": 0.64, "HSE06": 0.61, "PBEsol": 0.54}, {"member": "amorphous Al₂O₃ with 7.2 OH per nm²", "note": "1s of surface O bonded to H and Al, and to Al of the species; its sort is unchecked against measurements", "r²SCAN": 2.37, "HSE06": 2.37, "PBEsol": 2.25}], "agreement": {"margin": 0.1, "all methods": {"on_each_member's_sign": {"agree": 3, "disagree": 0}, "on_each_pair's_order": {"agree": 2, "disagree": 0, "too_close_to_tell": 1}}, "HSE06 against r²SCAN": {"on_each_member's_sign": {"agree": 3, "disagree": 0}, "on_each_pair's_order": {"agree": 3, "disagree": 0}, "mean_difference": 0.0, "mean_absolute_difference_as_percent_of_the_mean_size": 1.7, "mean_absolute_difference_in_changes_between_members_as_percent_of_their_mean_size": 3.1}, "PBEsol against r²SCAN": {"on_each_member's_sign": {"agree": 3, "disagree": 0}, "on_each_pair's_order": {"agree": 2, "disagree": 0, "too_close_to_tell": 1}, "mean_difference": -0.0667, "mean_absolute_difference_as_percent_of_the_mean_size": 6.9, "mean_absolute_difference_in_changes_between_members_as_percent_of_their_mean_size": 7.3}}}]}